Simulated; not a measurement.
{"formula": "NbWIr6", "space_group": "P4/mmm", "property": "Bader charges", "method": {"name": "r²SCAN, with Bader's analysis of the density", "program": "our DFT code", "known_error": "In our tests on over 100 crystals, our DFT code's and VASP's mean charges of an element differed by 0.01 e in the median, and by about 0.3 e at most, in perchlorates, where our DFT code's match a calculation with all the electrons."}, "notes": ["A Bader charge is not an oxidation state: in a salt it's usually smaller, and in an alloy it also counts how the atoms share the space.", "Our own script averages the atoms' charges, and gives any maximum of the density on a bond between two like atoms of a non-metal or metalloid to those atoms.", "Electrons between the atoms, as in an electride, count as an atom's unless the density has a maximum there.", "The values leave out spin–orbit coupling."], "values": {"mean_charges_e": {"Nb": 1.66, "W": 1.36, "Ir": -0.5}, "mean_basin_volumes_Å3": {"Nb": 11.1, "W": 12.0, "Ir": 15.7}}, "structure": {"cell": {"a": 5.496, "c": 3.883}, "sites": [["Nb", "1a", 0, 0, 0], ["W", "1c", 0.5, 0.5, 0], ["Ir", "2f", 0, 0.5, 0], ["Ir", "4k", 0.2536, 0.2536, 0.5]], "relaxed_in": "r²SCAN", "starting_structure": "a calculated one from the Alexandria database"}, "ground_state": {"method": "r²SCAN", "program": "our DFT code", "energy_above_hull_meV_per_atom": 31, "magnetic_order": "none"}, "run_times": {"this_property": ["Our DFT code, r²SCAN single point with Bader charges (8 atoms, 784 k-points): 31 s on 4 vCPUs (Intel Xeon)."]}}